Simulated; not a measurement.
{"formula": "TiZnAl6", "space_group": "P4/mmm", "property": "orbital make-up of the electronic states", "method": {"name": "r²SCAN, with Löwdin's projections of the states", "program": "our DFT code", "known_error": "In our tests on 61 crystals, our DFT code and VASP agreed within 0.05 eV on a centre and 1 point on a share nine times in ten, but another choice of orbitals often changes a share by 10 to 60% of itself, and typically moves a centre by 0.1 eV, or by 0.3 for an early metal's d and 0.7 for a metal's p."}, "notes": ["Our DFT code projects the states on free atoms' orbitals, made orthogonal by Löwdin's method, and our own script averages over energy, so counts and shares are approximate.", "A shell's centre is the mean energy of the middle 80% of its filled states, over all its element's atoms, and its marks are the means around their 10% and 90% points. Its count includes its share of the bonds, so a formally empty shell has one too.", "In our tests against measurement (in arXiv:1505.05245 and arXiv:2007.11150), r²SCAN put the d states of Zn and Cd 1.6 to 3.2 eV too high.", "Energies are from the Fermi level, and states are counted down to −17 eV. A shell may have gaps between its marks, so its centre is a mean and needn't be a level. Weight in a distant band can pull a mark far out, and the centre too.", "Densities of states are of both spins, and are converged to about 5%, except beside narrow peaks and in dips. Those at the Fermi level are averaged over about 0.1 eV, so beside a steep edge they take in its tail.", "The rest of the states lies in shells that aren't named, such as most elements' outer s, or in no orbital, as between the atoms. Most metals' empty p shells aren't projected on, so their neighbours' counts and shares take in part of that weight."], "structure": {"cell": {"a": 5.692, "c": 3.901}, "sites": [["Ti", "1a", 0, 0, 0], ["Zn", "1c", 0.5, 0.5, 0], ["Al", "2f", 0, 0.5, 0], ["Al", "4k", 0.2492, 0.2492, 0.5]], "relaxed_in": "r²SCAN", "starting_structure": "a calculated one from the Alexandria database"}, "values": {"filled_shells": {"Ti 3d": {"electrons_per_atom": 3.2, "centre_eV": -1.53, "lower_mark_eV": -4.5, "upper_mark_eV": -0.2}, "Zn 3d": {"electrons_per_atom": 9.9, "centre_eV": -7.86, "lower_mark_eV": -8.1, "upper_mark_eV": -7.4}, "Al 3p": {"electrons_per_atom": 2.3, "centre_eV": -4.06, "lower_mark_eV": -8.4, "upper_mark_eV": -0.8}}, "states_at_the_fermi_level_per_eV_per_atom": 0.4, "mean_states_per_eV_per_atom_in_ranges_from_the_fermi_level": {"−1.5 to 0 eV": 0.47, "−0.3 to 0 eV": 0.46, "0 to 0.3 eV": 0.36, "0 to 1.5 eV": 0.42}, "shares_at_the_fermi_level_percent": {"Ti 3d": 40, "Al 3p": 36, "the rest": 23}, "states_at_the_fermi_level_per_eV_per_atom_of_its_element": {"Ti 3d": 1.29, "Zn 3d": 0.012, "Al 3p": 0.19}}, "ground_state": {"method": "r²SCAN", "program": "our DFT code", "energy_above_hull_meV_per_atom": 59, "magnetic_order": "none"}, "notes_on_the_results": {"notes": ["Within 1.5 eV of the Fermi level the density of states, per eV and atom and averaged over about 0.1 eV, is highest (0.54) at +1.10 eV. Within 1.5 eV of the Fermi level it is lowest (0.32) at +0.80 eV."]}, "run_times": {"this_property": ["Our DFT code, r²SCAN single point with density of states (8 atoms, 324 k-points, 2,448-point k-mesh for the density of states): 10 s on 16 vCPUs (AMD EPYC)."]}}